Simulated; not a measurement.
{"subject": "A step of wet etching: the Ge–O bond of Ge(OH)₃–OSiH₃, attacked in water by HBr, with 3 further water molecules", "context": "The cluster is a free molecule that stands for one site of SiGe's oxide, with no lattice to hold it. The etchant is met in hydrobromic acid. Clusters and etchants are crossed systematically, so this needn't be a workable etch, and one step's rate isn't a film's etch rate.", "cluster_smiles": "[OH][Ge:1]([OH])([OH])[O:2][SiH3]", "etchant_smiles": "[BrH:3]", "numbered_atoms": "1 is the centre, 2 leaves it, and 3 or an atom like it attacks. Protons on N, O, S and halogens are free to move, so the names are of the starting forms.", "total_charge": 0, "method": {"search": "A learned potential (OrbMol-v2), with a correction for the solvent that we fitted to DFT, searched at random for the complexes, intermediates and saddles, with protons passing directly or by way of the other molecules. It kept only paths on which the named etchant breaks the named bond, though a water may bind the centre too, and which leave the cluster's other bonds whole. So an attack by another of the molecules, on another bond or on a capping group may be faster. Most of that search ran on a quicker network that we taught to copy the potential, which then refined the lowest. All structures are closed shells, so no path by way of radicals, or of the solid's own electrons and holes, was searched.", "structures_and_vibrations": "B3LYP-D4 in PySCF, in a C-PCM continuum of water with SMD's radii (but at least 2 Å for metals), then converged the lowest candidates, followed each saddle downhill to both its ends by relaxations in short steps, and gave the vibrations, by differences of its forces. Its basis is def2-SVP on H to F, and def2-TZVP on heavier atoms without the main groups' f functions, with diffuse functions on N, chalcogens and halogens. Every structure, vibration and energy here is from DFT or beyond. ", "energies": "Final energies are single points by PySCF, in the def2-TZVPD basis with density fitting, in SMD's continuum of water at 25 °C, with SMD18's radii for Br and I and at least 2 Å for each metal. Elements past Kr have def2's scalar-relativistic core potentials, and there is no other relativity, no spin–orbit coupling and no counterpoise correction. The second continuum is C-PCM, with 1.2 times the van der Waals radii (1.32 Å for H, and at least 2.4 Å for metals) and no surface tensions. The values in a vacuum are on the same structures. There most ions with two or more negative charges don't bind their last electrons, which only the basis holds in. CCSD(T) is a composite estimate of its basis limit in a vacuum, with ωB97M-V's solvation energy added: Hartree–Fock in quadruple zeta, MP2's correlation extrapolated from triple and quadruple zeta (both by PySCF), and Psi4's DLPNO-CCSD(T) less its local MP2 in triple zeta, with its normal cut-offs, but for a tight one on pairs and looser ones on triples. The bases are jun-cc-pV(n+d)Z for H, B to F and Al to Cl, cc-pwCVnZ for the d block, and aug-cc-pwCVnZ less its highest diffuse shell for the heavier p block, with core potentials from Cu on. The d block's outer cores and the heavier p block's d shells are correlated, and other cores are frozen. On 14 small reactions of ours, the local approximation was 0.014 eV (0.6% of their mean size) from canonical CCSD(T) on average, and at most 0.04 eV (3%), and bound every complex a little too weakly.", "charges_and_bond_orders": "Charges, Wiberg's bond orders (both in intrinsic atomic orbitals) and frontier levels are ωB97M-V's in SMD. Atoms are numbered by their lines in that point's own structure, and angles are in degrees.", "free_energies": "A free energy adds to each method's energy the zero-point and thermal terms of a rigid rotor and harmonic oscillator, with Grimme's free-rotor entropy for soft modes, at 1 mol/L. Each state is the lowest arrangement that was found for it, with no symmetry number or entropy of conformers, so values are for one bond. Changes of conformer and of hydrogen bonds, the moves of protons away from an intermediate's centre or within the reactants' and products' complexes, and a metal's uptake of water are all taken to be fast.", "barriers_and_rates": "The barrier is the largest rise in free energy along the path, from the separate reactants, their complex, or any intermediate that is reached before that rise's top. B3LYP-D4, with estimated thermal terms, judges which minima off the path are so reached. But where such a minimum seemed deep enough to raise the barrier, and its way in lay within about 30 kJ/mol of that top, ωB97M-V at 25 °C settles it for all methods. Every method's barrier is along the path that is lowest by ωB97M-V, which needn't be its own lowest. Rates are Eyring's, with no tunnelling or recrossing. The continuum is that of pure water at 25 °C at every temperature, which is a rough stand-in for a hot or concentrated bath, and its own entropy is counted in the energy. Bringing molecules together costs a gas's entropy here, so a barrier from the separate reactants probably grows too fast with temperature, by roughly 15 kJ/mol in 100 K, and these rates give no reliable activation energy."}, "known_errors": "These calculations missed their check against measurements, in every method. On 31 measured rates of molecules in water, ωB97M-V's barriers are 13 kJ/mol (17%) off on average, which is over a hundredfold in rate. It orders 49 of 53 clearly different pairs of molecules' rates rightly, but its differences are about as far off as the measured ones are large. Against 19 etch rates of Si, Ge and their compounds, each taken as one site's barrier, it's 27 kJ/mol (30%) off, and orders only 16 of 21 clear pairs rightly, so it doesn't predict selectivities. Its 22 activation energies are 30 kJ/mol (51%) too low on average. No molecule tested an oxidation, fluoride's attack on Si, or any bond of Si or Ge but Si–O, and nothing tested HfO₂, ZrO₂, a low-k film or any III–V compound but AlN. In our own tests, three new searches in place of the one, with an earlier and less thorough way of following them up, moved 102 barriers by 4 kJ/mol (6%) on average, 13 of them by over 10, and by at most 26. Converging and vibrating the structures again in a triple-zeta basis on every atom moved 21 smaller cases' barriers by 1.2 kJ/mol (1.4%) on average, and by at most 4. The forces leave out the grid's response. Adding it, on a finer grid, moved 34 structures' free energies by 0.3 kJ/mol on average (0.4% of a typical barrier), and by at most 3.", "separate_reactants": {"about": "The zero of every level is the cluster alone at 1 mol/L, and the etchant together with its waters at 1 mol/L, each in the continuum. That leaves out the coming together of Br⁻ and H₃O⁺ from a dilute bath, whose free energy is +25 kJ/mol by ωB97M-V at 1 mol/L, from three waters round each.", "cluster": {"centre": "Ge2", "centre's_charge": 1.8, "centre's_neighbours": [{"atoms": "Ge2–O5", "group": "O(Si), which leaves", "length_ang": 1.762, "bond_order": 0.74, "charge": -0.98, "hydrogen_bonds_accepted": 0}, {"atoms": "Ge2–O1", "group": "OH", "length_ang": 1.772, "bond_order": 0.78, "charge": -0.86, "hydrogen_bonds_accepted": 0, "angle_from_the_leaving_atom": 102}, {"atoms": "Ge2–O3", "group": "OH", "length_ang": 1.771, "bond_order": 0.78, "charge": -0.87, "hydrogen_bonds_accepted": 0, "angle_from_the_leaving_atom": 113}, {"atoms": "Ge2–O4", "group": "OH", "length_ang": 1.771, "bond_order": 0.78, "charge": -0.87, "hydrogen_bonds_accepted": 0, "angle_from_the_leaving_atom": 112}], "highest_filled_eV": -11.138, "lowest_empty_eV": 0.47, "imaginary_modes_counted_as_real_per_cm": ["2i"]}, "etchant_with_its_waters": {"molecules": "Br⁻ + H₃O⁺ + 2 H₂O", "highest_filled_eV": -9.061}}, "mechanism": "associative: the centre takes a new group, and the bond breaks afterwards", "lowest_path_found": [{"point": "the reactants' complex", "molecules": "GeSiH₆O₄ + Br⁻ + H₃O⁺ + 2 H₂O", "free_energy_at_25_C_kJ_per_mol": {"ωB97M-V": 16.2, "PBE0-D3(BJ)": 11.6, "r²SCAN-D4": 13.2, "LC-ωPBE-D3(BJ)": 18.1, "ωB97M-V in C-PCM": 19.5}, "energy_without_thermal_terms_by_ωB97M-V_kJ_per_mol": -49.8, "centre": "Ge2", "centre's_charge": 1.8, "centre's_neighbours": [{"atoms": "Ge2–O5", "group": "O(Si), which leaves", "length_ang": 1.756, "bond_order": 0.76, "charge": -0.97, "hydrogen_bonds_accepted": 0}, {"atoms": "Ge2–O1", "group": "OH", "length_ang": 1.767, "bond_order": 0.79, "charge": -0.88, "hydrogen_bonds_accepted": 0, "angle_from_the_leaving_atom": 107}, {"atoms": "Ge2–O3", "group": "OH", "length_ang": 1.759, "bond_order": 0.82, "charge": -0.87, "hydrogen_bonds_accepted": 0, "angle_from_the_leaving_atom": 107}, {"atoms": "Ge2–O4", "group": "OH", "length_ang": 1.799, "bond_order": 0.7, "charge": -0.82, "hydrogen_bonds_accepted": 1, "angle_from_the_leaving_atom": 109}]}, {"point": "saddle 1", "what": "Between the two ends of its descents, Ge2–Br7 forms, H21 moves from O9 to O5 and H23 moves from O10 to O9.", "unstable_mode_per_cm": "508i", "that_mode_mostly_changes": ["O9–H21", "O5–H21"], "free_energy_at_25_C_kJ_per_mol": {"ωB97M-V": 39.1, "PBE0-D3(BJ)": 39.0, "r²SCAN-D4": 32.8, "LC-ωPBE-D3(BJ)": 43.0, "ωB97M-V in C-PCM": 33.6}, "energy_without_thermal_terms_by_ωB97M-V_kJ_per_mol": -16.2, "note": "By ωB97M-V, with the thermal terms, it lies under a neighbouring minimum, and so is no barrier from that side.", "centre": "Ge2", "centre's_charge": 1.59, "centre's_neighbours": [{"atoms": "Ge2–O5", "group": "OH(Si), which leaves", "length_ang": 1.934, "bond_order": 0.46, "charge": -0.88, "hydrogen_bonds_accepted": 0}, {"atoms": "Ge2–O1", "group": "OH", "length_ang": 1.793, "bond_order": 0.75, "charge": -0.86, "hydrogen_bonds_accepted": 0, "angle_from_the_leaving_atom": 88}, {"atoms": "Ge2–O3", "group": "OH", "length_ang": 1.788, "bond_order": 0.74, "charge": -0.84, "hydrogen_bonds_accepted": 1, "angle_from_the_leaving_atom": 90}, {"atoms": "Ge2–O4", "group": "OH", "length_ang": 1.793, "bond_order": 0.74, "charge": -0.85, "hydrogen_bonds_accepted": 0, "angle_from_the_leaving_atom": 87}, {"atoms": "Ge2–Br7", "group": "Br", "length_ang": 2.601, "bond_order": 0.55, "charge": -0.53, "hydrogen_bonds_accepted": 0, "angle_from_the_leaving_atom": 175}], "other_changing_bonds": [{"atoms": "O5–H21", "length_ang": 1.188, "bond_order": 0.43}, {"atoms": "O9–H21", "length_ang": 1.231, "bond_order": 0.4}, {"atoms": "O10–H23", "length_ang": 1.603, "bond_order": 0.16}]}, {"point": "intermediate 1", "what": "an adduct", "molecules": "GeSiH₇O₄Br + 3 H₂O", "free_energy_at_25_C_kJ_per_mol": {"ωB97M-V": 41.5, "PBE0-D3(BJ)": 44.7, "r²SCAN-D4": 41.4, "LC-ωPBE-D3(BJ)": 46.8, "ωB97M-V in C-PCM": 39.0}, "energy_without_thermal_terms_by_ωB97M-V_kJ_per_mol": -25.2, "centre": "Ge2", "centre's_charge": 1.55, "centre's_neighbours": [{"atoms": "Ge2–O5", "group": "OH(Si), which leaves", "length_ang": 2.082, "bond_order": 0.34, "charge": -0.84, "hydrogen_bonds_accepted": 0}, {"atoms": "Ge2–O1", "group": "OH", "length_ang": 1.8, "bond_order": 0.73, "charge": -0.83, "hydrogen_bonds_accepted": 1, "angle_from_the_leaving_atom": 87}, {"atoms": "Ge2–O3", "group": "OH", "length_ang": 1.79, "bond_order": 0.75, "charge": -0.84, "hydrogen_bonds_accepted": 0, "angle_from_the_leaving_atom": 82}, {"atoms": "Ge2–O4", "group": "OH", "length_ang": 1.799, "bond_order": 0.73, "charge": -0.84, "hydrogen_bonds_accepted": 1, "angle_from_the_leaving_atom": 87}, {"atoms": "Ge2–Br7", "group": "Br", "length_ang": 2.432, "bond_order": 0.73, "charge": -0.41, "hydrogen_bonds_accepted": 0, "angle_from_the_leaving_atom": 179}]}, {"point": "saddle 2", "what": "Between the two ends of its descents, Ge2–O5 breaks.", "unstable_mode_per_cm": "93i", "that_mode_mostly_changes": ["Ge2–O5"], "free_energy_at_25_C_kJ_per_mol": {"ωB97M-V": 43.4, "PBE0-D3(BJ)": 47.7, "r²SCAN-D4": 45.8, "LC-ωPBE-D3(BJ)": 50.9, "ωB97M-V in C-PCM": 38.0}, "energy_without_thermal_terms_by_ωB97M-V_kJ_per_mol": -19.2, "centre": "Ge2", "centre's_charge": 1.54, "centre's_neighbours": [{"atoms": "Ge2–O5", "group": "OH(Si), which leaves", "length_ang": 2.414, "bond_order": 0.17, "charge": -0.88, "hydrogen_bonds_accepted": 0}, {"atoms": "Ge2–O1", "group": "OH", "length_ang": 1.795, "bond_order": 0.74, "charge": -0.83, "hydrogen_bonds_accepted": 1, "angle_from_the_leaving_atom": 78}, {"atoms": "Ge2–O3", "group": "OH", "length_ang": 1.779, "bond_order": 0.78, "charge": -0.84, "hydrogen_bonds_accepted": 0, "angle_from_the_leaving_atom": 77}, {"atoms": "Ge2–O4", "group": "OH", "length_ang": 1.764, "bond_order": 0.8, "charge": -0.88, "hydrogen_bonds_accepted": 0, "angle_from_the_leaving_atom": 83}, {"atoms": "Ge2–Br7", "group": "Br", "length_ang": 2.389, "bond_order": 0.79, "charge": -0.37, "hydrogen_bonds_accepted": 0, "angle_from_the_leaving_atom": 174}]}, {"point": "the products' complex", "molecules": "GeH₃O₃Br + SiH₄O + 3 H₂O", "free_energy_at_25_C_kJ_per_mol": {"ωB97M-V": 25.7, "PBE0-D3(BJ)": 21.1, "r²SCAN-D4": 24.7, "LC-ωPBE-D3(BJ)": 26.8, "ωB97M-V in C-PCM": 25.1}, "energy_without_thermal_terms_by_ωB97M-V_kJ_per_mol": -32.6, "centre": "Ge2", "centre's_charge": 1.56, "centre's_neighbours": [{"atoms": "Ge2–O5", "group": "OH(Si), which leaves", "length_ang": 3.695, "bond_order": 0, "charge": -0.91, "hydrogen_bonds_accepted": 1}, {"atoms": "Ge2–O1", "group": "OH", "length_ang": 1.78, "bond_order": 0.75, "charge": -0.85, "hydrogen_bonds_accepted": 1}, {"atoms": "Ge2–O3", "group": "OH", "length_ang": 1.755, "bond_order": 0.84, "charge": -0.87, "hydrogen_bonds_accepted": 0}, {"atoms": "Ge2–O4", "group": "OH", "length_ang": 1.762, "bond_order": 0.82, "charge": -0.87, "hydrogen_bonds_accepted": 0}, {"atoms": "Ge2–Br7", "group": "Br", "length_ang": 2.344, "bond_order": 0.84, "charge": -0.31, "hydrogen_bonds_accepted": 0}]}], "barrier": {"at_25_C_kJ_per_mol": {"ωB97M-V": 43.4, "PBE0-D3(BJ)": 47.7, "r²SCAN-D4": 45.8, "LC-ωPBE-D3(BJ)": 50.9, "ωB97M-V in C-PCM": 39.0}, "range_over_the_methods_kJ_per_mol": 11.9, "that_range_as_percent_of_ωB97M-V's_barrier": 27, "by_ωB97M-V_it_runs": "from the separate reactants to saddle 2", "its_parts_by_ωB97M-V_kJ_per_mol": {"energy_in_a_vacuum": -120.4, "the_continuum": 101.2, "zero_point_energy": 7.5, "thermal_enthalpy": 1.8, "minus_T_times_entropy": 53.3}, "the_same_rise_by_the_structures'_B3LYP-D4_kJ_per_mol": 40.7}, "rates": [{"celsius": 25, "barrier_by_ωB97M-V_kJ_per_mol": 43.4, "log10_of_the_rate_per_second_with_1_mol_per_L_of_etchant_with_its_parts_together": {"ωB97M-V": 5.2, "PBE0-D3(BJ)": 4.4, "r²SCAN-D4": 4.8, "LC-ωPBE-D3(BJ)": 3.9, "ωB97M-V in C-PCM": 6.0}}, {"celsius": 80, "barrier_by_ωB97M-V_kJ_per_mol": 53.6, "log10_of_the_rate_per_second_with_1_mol_per_L_of_etchant_with_its_parts_together": {"ωB97M-V": 4.9, "PBE0-D3(BJ)": 4.3, "r²SCAN-D4": 4.6, "LC-ωPBE-D3(BJ)": 3.8, "ωB97M-V in C-PCM": 5.6}}], "other_minima": [{"point": "intermediate 2", "what": "an adduct", "molecules": "GeSiH₇O₄Br + 3 H₂O", "free_energy_at_25_C_kJ_per_mol": {"ωB97M-V": 16.4, "PBE0-D3(BJ)": 19.0, "r²SCAN-D4": 16.5, "LC-ωPBE-D3(BJ)": 20.4, "ωB97M-V in C-PCM": 9.9}, "energy_without_thermal_terms_by_ωB97M-V_kJ_per_mol": -44.1, "centre": "Ge2", "centre's_charge": 1.59, "centre's_neighbours": [{"atoms": "Ge2–O5", "group": "O(Si), which leaves", "length_ang": 1.776, "bond_order": 0.72, "charge": -0.97, "hydrogen_bonds_accepted": 0}, {"atoms": "Ge2–O1", "group": "OH₂", "length_ang": 1.95, "bond_order": 0.45, "charge": -0.7, "hydrogen_bonds_accepted": 0, "angle_from_the_leaving_atom": 88}, {"atoms": "Ge2–O3", "group": "OH", "length_ang": 1.804, "bond_order": 0.72, "charge": -0.83, "hydrogen_bonds_accepted": 1, "angle_from_the_leaving_atom": 117}, {"atoms": "Ge2–O4", "group": "OH", "length_ang": 1.788, "bond_order": 0.77, "charge": -0.85, "hydrogen_bonds_accepted": 0, "angle_from_the_leaving_atom": 120}, {"atoms": "Ge2–Br7", "group": "Br", "length_ang": 2.556, "bond_order": 0.58, "charge": -0.49, "hydrogen_bonds_accepted": 0, "angle_from_the_leaving_atom": 94}]}], "net_reaction": {"about": "That bond's reaction with the neutral reagent, between separate molecules in the continuum with no explicit water, each at 1 mol/L but for water, which is pure. Against eight measured equilibria, ωB97M-V's net reactions are 28 kJ/mol (109%) too favourable for the four in which HF replaces a borate's OH, and 6 (47%) off on average for the rest.", "smiles": "Br + [OH][Ge]([OH])([OH])[O][SiH3] >> O[SiH3] + [OH][Ge]([OH])([OH])[Br]", "free_energy_at_25_C_kJ_per_mol": {"ωB97M-V": -29.7, "PBE0-D3(BJ)": -36.7, "r²SCAN-D4": -32.7, "LC-ωPBE-D3(BJ)": -26.8, "CCSD(T)": -28.2, "ωB97M-V in C-PCM": -24.3}, "energy_without_thermal_terms_by_ωB97M-V_kJ_per_mol": -34.6}, "other_saddles_or_held_points": {"about": "These are the structures' own B3LYP-D4 energies, with no thermal terms, above the reactants' complex. None is on the paths above.", "list": [{"between": ["the reactants' complex", "intermediate 2"], "is_a_saddle": true, "energy_kJ_per_mol": 20.3, "changing_bonds_ang": ["Ge–Br 2.60", "O–H 1.18", "O–H 1.24"]}, {"between": ["intermediate 1", "an adduct"], "is_a_saddle": true, "energy_kJ_per_mol": 37.2, "changing_bonds_ang": ["O–H 1.21", "O–H 1.58", "O–H 1.02", "O–H 1.21"]}, {"between": ["the reactants' complex", "an adduct"], "is_a_saddle": true, "energy_kJ_per_mol": 44.6, "changing_bonds_ang": ["Ge–Br 3.14"]}, {"between": ["the products' complex", "an adduct"], "is_a_saddle": true, "energy_kJ_per_mol": 54.6, "changing_bonds_ang": ["Ge–O 2.07", "O–H 1.21", "O–H 1.21"]}]}, "starts_in_the_search": 9217, "series": ["Ge–OSiH₃, with OH or F on the centre, in which what changes is the number of F groups on the centre", "Ge(OH)₃–OSiH₃ with each etchant"], "structures_ang": {"the separate cluster": ["O 1.865 -1.162 -1.121", "Ge 0.266 -0.451 -0.840", "O -0.191 0.815 -1.991", "O -1.086 -1.580 -1.021", "O 0.420 0.152 0.808", "Si -0.483 0.978 1.921", "H 1.944 -1.561 -2.004", "H 0.478 1.516 -2.065", "H -0.996 -2.368 -0.460", "H -0.630 2.396 1.510", "H 0.240 0.899 3.210", "H -1.827 0.366 2.054"], "the reactants' complex": ["O 0.185 0.506 -1.684", "Ge 0.961 -0.694 -0.643", "O 2.073 -0.068 0.567", "O -0.245 -1.678 0.257", "O 1.880 -1.755 -1.698", "Si 2.095 -1.995 -3.322", "Br -0.941 3.183 -0.122", "O 0.518 1.469 2.261", "O -1.326 -0.349 2.225", "O -3.139 1.023 1.078", "H -0.166 1.292 -1.196", "H 1.613 0.503 1.231", "H -0.917 -2.083 -0.317", "H 0.796 -2.285 -3.976", "H 3.004 -3.154 -3.466", "H 2.701 -0.795 -3.946", "H -2.601 1.756 0.691", "H 0.138 2.148 1.650", "H 0.808 1.941 3.058", "H -0.958 -0.943 1.489", "H -2.117 0.172 1.806", "H -3.765 1.454 1.683", "H -0.601 0.351 2.373"], "saddle 1": ["O 0.588 1.668 1.404", "Ge -0.399 1.138 0.004", "O 0.338 -0.011 -1.150", "O -2.121 1.598 -0.197", "O -1.028 -0.335 1.088", "Si -2.606 -0.858 1.315", "Br 0.324 3.249 -1.334", "O 1.557 0.837 -3.443", "O 0.788 -1.550 2.121", "O 2.258 -1.600 -0.023", "H 1.102 2.460 1.177", "H 0.757 0.389 -1.954", "H -2.218 2.386 -0.755", "H -3.393 0.145 2.062", "H -3.242 -1.164 0.016", "H -2.481 -2.096 2.120", "H 2.291 -2.454 -0.482", "H 2.472 0.515 -3.466", "H 1.639 1.801 -3.352", "H 0.503 -2.435 2.403", "H -0.160 -0.946 1.621", "H 1.599 -1.056 -0.523", "H 1.432 -1.680 1.348"], "intermediate 1": ["O 1.558 -0.794 0.211", "Ge -0.002 -0.920 1.101", "O -0.068 -0.425 2.820", "O -1.538 -1.118 0.185", "O -0.210 1.128 0.795", "Si -0.264 2.375 1.930", "Br 0.267 -3.312 1.448", "O -0.814 -0.864 -2.577", "O -0.255 1.623 -1.682", "O 1.720 -1.956 -2.303", "H 1.765 0.137 0.019", "H 0.022 -1.180 3.423", "H -2.013 -0.270 0.150", "H -1.453 2.219 2.791", "H 0.978 2.380 2.729", "H -0.367 3.620 1.134", "H 1.737 -2.923 -2.234", "H -0.472 0.742 -2.101", "H -1.174 -1.125 -1.704", "H -0.251 1.379 -0.217", "H -0.971 2.223 -1.945", "H 1.735 -1.632 -1.373", "H 0.070 -1.304 -2.600"], "saddle 2": ["O -0.033 0.608 1.725", "Ge -1.286 -0.350 0.869", "O -2.811 0.473 0.466", "O -0.813 -1.528 -0.355", "O -0.604 1.222 -0.831", "Si -1.558 2.214 -1.764", "Br -1.897 -1.725 2.725", "O 1.346 -2.950 0.408", "O 1.862 0.562 -1.457", "O 2.430 -0.513 1.033", "H 0.131 1.417 1.207", "H -3.540 0.192 1.043", "H -0.055 -2.104 -0.054", "H -0.681 2.923 -2.729", "H -2.234 3.195 -0.887", "H -2.568 1.429 -2.511", "H 1.651 -0.101 1.470", "H 1.862 -2.170 0.723", "H 1.193 -3.490 1.198", "H 0.324 0.980 -1.139", "H 1.896 -0.158 -2.105", "H 3.201 -0.289 1.577", "H 2.182 0.164 -0.612"], "the products' complex": ["O 0.816 -0.405 -0.500", "Ge -0.517 -1.447 0.052", "O 0.065 -2.530 1.304", "O -1.178 -2.482 -1.213", "O 1.731 1.091 1.522", "Si 0.955 2.525 1.831", "Br -2.197 -0.035 0.876", "O -2.041 -0.847 -3.235", "O 1.437 -1.134 3.148", "O -0.046 0.985 -2.592", "H 1.441 0.571 0.723", "H 0.584 -2.049 2.012", "H -1.520 -1.953 -1.978", "H -0.102 2.338 2.856", "H 0.345 3.053 0.587", "H 1.963 3.478 2.351", "H -0.448 1.825 -2.320", "H -2.005 -1.197 -4.140", "H -2.959 -0.554 -3.114", "H 1.624 -0.302 2.652", "H 2.308 -1.515 3.340", "H -0.801 0.419 -2.878", "H 0.540 0.164 -1.282"], "intermediate 2": ["O -1.302 0.727 0.273", "Ge -0.060 0.436 -1.202", "O 1.295 0.969 -0.137", "O -1.062 1.596 -2.122", "O -0.505 -1.283 -1.146", "Si 0.231 -2.729 -1.449", "Br 1.535 0.139 -3.177", "O -1.290 3.153 1.273", "O -0.974 -0.924 2.246", "O 1.714 -0.885 1.903", "H -1.302 1.661 0.651", "H 2.123 1.033 -0.642", "H -0.685 1.750 -3.004", "H -0.478 -3.734 -0.619", "H 1.662 -2.697 -1.068", "H 0.106 -3.105 -2.877", "H -1.205 0.072 1.047", "H -0.427 3.574 1.124", "H -1.927 3.735 0.827", "H -1.321 -1.805 2.037", "H 0.015 -1.014 2.214", "H 2.201 -0.481 2.636", "H 1.659 -0.186 1.211"]}, "run_times": ["search by a learned potential (OrbMol-v2) plus a model of solvation, 3 runs (11 to 23 atoms): 72 to 1,141 s each on 16 vCPUs (AMD EPYC, Intel Xeon).", "convergence of saddles, with the descents to their ends, by B3LYP-D4 in C-PCM water, in PySCF, 7 runs (23 atoms): 301 to 1,099 s each on 8 vCPUs (AMD EPYC, Intel Xeon).", "relaxation of the lowest candidates by B3LYP-D4 in C-PCM water, in PySCF, 4 runs (23 atoms): 415 to 440 s each on 8 vCPUs (Intel Xeon).", "vibrations by B3LYP-D4 in C-PCM water, in PySCF, 6 runs (23 atoms): 564 to 1,032 s each on 16 vCPUs (AMD EPYC, Intel Xeon).", "relaxation of the lowest candidates by B3LYP-D4 in C-PCM water, in PySCF, 5 runs (2 to 12 atoms): 16 to 307 s each on 4 vCPUs (AMD EPYC, Intel Xeon).", "vibrations by B3LYP-D4 in C-PCM water, in PySCF, 5 runs (2 to 12 atoms): 7 to 275 s each on 4 vCPUs (AMD EPYC, Intel Xeon).", "search by a learned potential (OrbMol-v2) plus a model of solvation, 3 runs (2 to 8 atoms): 18 to 148 s each on 4 vCPUs (AMD EPYC).", "def2-TZVPD single points in PySCF, in four functionals in SMD water, and in ωB97M-V also in C-PCM and a vacuum, 11 runs (2 to 23 atoms): 16 to 705 s each on 4 vCPUs (AMD EPYC, Intel Xeon)."]}